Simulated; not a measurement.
{"material": "β-Al₀.₇₅In₀.₅Ga₀.₇₅O₃/β-Al₀.₅Ga₁.₅O₃ on β-Ga₂O₃(001)", "family": "junctions of β-Ga₂O₃'s alloys", "design": {"substrate": "beta-Ga2O3", "face": "001", "first": "beta-Al0.75In0.5Ga0.75O3", "second": "beta-Al0.5Ga1.5O3"}, "junction": "β-Al₀.₇₅In₀.₅Ga₀.₇₅O₃/β-Al₀.₅Ga₁.₅O₃ on β-Ga₂O₃(001)", "structure": "β-gallia", "substrate": "β-Ga₂O₃", "face": "(001)", "method": {"program": "dft", "version": "0.2.0 for most permittivities and relaxations of superlattices", "settings": "PAW at 520 eV. Each layer is relaxed in r²SCAN as a strained bulk crystal. Its band edges are those of a dielectric-dependent hybrid, which is PBE0 with its share of exact exchange set once to the inverse of the layer's electronic permittivity in r²SCAN. r²SCAN adds the shifts from a finer k-mesh and from spin–orbit coupling. The potentials at the atoms of an r²SCAN superlattice line up the two layers, whose middles are held while the interfaces relax, and the barriers are the mean of its two interfaces'."}, "check_against_measurements": {"summary": "The barrier for electrons was compared with 10 measured junctions of β-(Al,Ga)₂O₃ on β-Ga₂O₃ (Bhuiyan et al., 2020, 2021 and 2023; Wakabayashi et al., 2018), each a valence offset from photoemission plus measured gaps, with up to 52% Al, which was rounded to eighths. Its mean error was 0.07 eV in a value and 0.12 eV in a change between two junctions, but nine of the ten come from one laboratory and are uncertain by 0.15 to 0.2 eV, and four are on (100), which isn't offered here since its calculated value depends by up to 0.2 eV on where the alloy's cell is cut. The barrier for holes, on which the type of alignment rests, failed its check, and the face's effect, alloys with In or more Al, other substrates and the gaps are unchecked.", "properties": {"barrier for electrons": {"bar": "met", "least_change_taken_as_resolved": "0.2 eV"}}, "failed": {"barrier for holes": "an error in a change of 0.133 eV, against a bar of 0.06 and 0.125 for predicting no change"}}, "warnings": "An alloy is one small ordered cell, the interfaces are undoped, and the atoms don't vibrate. Whether a layer could be grown, or would relax its strain, separate or take another structure, is untested.", "definitions": "The barrier for electrons is the second layer's conduction edge less the first's, and that for holes is the first's valence edge less the second's. Of the four methods, the last is the result, and the only one that the check against measurements speaks of. The substrate only sets the lattice in the plane. Strain is positive under tension, against a lattice that in an alloy is interpolated linearly between calculated ones.", "barriers_from_the_first_layer_into_the_second_eV": {"r²SCAN": {"electrons": 0.261, "holes": 0.102}, "HSE06": {"electrons": 0.312, "holes": 0.109}, "dielectric-dependent hybrid": {"electrons": 0.312, "holes": 0.09}, "that hybrid with spin–orbit coupling": {"electrons": 0.311, "holes": 0.089}}, "calculated_alignment": "between straddling and staggered, as one barrier is under 0.1 eV", "layers": [{"material": "β-Al₀.₇₅In₀.₅Ga₀.₇₅O₃", "is_an_ordered_model_of_an_alloy": true, "strains_along_the_cell_vectors_in_the_plane_percent": [-1.57, -1.46], "principal_strains_in_the_plane_percent": [-1.57, -1.46], "strain_along_the_growth_percent": 1.46, "mean_bonds_A": {"In–O": 2.13, "Al–O": 1.963, "Al–O in tetrahedra": 1.796, "Ga–O in tetrahedra": 1.834}, "electronic_permittivity_r2scan": 3.53, "share_of_exact_exchange": 0.283, "orbitals_of_the_edges_r2scan": {"valence": {"O 2s": 0.005, "O 2p": 0.97, "Al 3p": 0.011}, "conduction": {"O 2s": 0.274, "O 2p": 0.11, "In 5s": 0.237, "In 5p": 0.017, "Al 3s": 0.089, "Ga 4s": 0.261, "Ga 4p": 0.006}}, "gap_eV": {"r²SCAN": 2.868, "HSE06": 3.937, "dielectric-dependent hybrid": 4.989, "that hybrid with spin–orbit coupling": 4.99}, "structure_before_relaxing_A": {"symbols": ["O", "O", "O", "O", "O", "O", "O", "O", "O", "O", "O", "O", "In", "Al", "In", "Al", "Al", "Ga", "Ga", "Ga"], "cell": [[12.254, 0.0, 0.0], [0.0, 3.039, 0.0], [-1.319176, 0.0, 5.747378]], "positions": [[1.876801, 0.0, 0.632212], [8.003801, 1.5195, 0.632212], [5.738956, 0.0, 1.477076], [11.865956, 1.5195, 1.477076], [9.557578, 0.0, 2.511604], [3.430578, 1.5195, 2.511604], [1.377246, 0.0, 3.235774], [7.504246, 1.5195, 3.235774], [5.195868, 0.0, 4.270302], [-0.931132, 1.5195, 4.270302], [9.058023, 0.0, 5.115166], [2.931023, 1.5195, 5.115166], [7.673419, 0.0, 1.804677], [1.546419, 1.5195, 1.804677], [3.261405, 0.0, 3.942701], [9.388405, 1.5195, 3.942701], [10.880709, 0.0, 1.178212], [4.753709, 1.5195, 1.178212], [0.054115, 0.0, 4.569165], [6.181115, 1.5195, 4.569165]]}, "structure_after_relaxing_A": {"symbols": ["O", "O", "O", "O", "O", "O", "O", "O", "O", "O", "O", "O", "In", "Al", "In", "Al", "Al", "Ga", "Ga", "Ga"], "cell": [[12.254, 0.0, 0.0], [0.0, 3.039, 0.0], [-1.298709, 0.0, 5.778112]], "positions": [[1.706125, 0.0, 0.634232], [8.162455, 1.5195, 0.583426], [5.629499, 0.0, 1.453882], [11.808489, 1.5195, 1.432512], [9.77017, 0.0, 2.624426], [3.262565, 1.5195, 2.322403], [1.208313, 0.0, 3.103068], [7.707022, 1.5195, 3.462701], [5.336632, 0.0, 4.300898], [-0.90853, 1.5195, 4.318734], [9.261137, 0.0, 5.210167], [2.773596, 1.5195, 5.185341], [7.724543, 0.0, 1.924973], [1.375193, 1.5195, 1.734255], [3.252093, 0.0, 3.846607], [9.548168, 1.5195, 4.074853], [10.920816, 0.0, 1.201477], [4.648084, 1.5195, 1.113076], [0.05838, 0.0, 4.596423], [6.308166, 1.5195, 4.657663]]}}, {"material": "β-Al₀.₅Ga₁.₅O₃", "is_an_ordered_model_of_an_alloy": true, "strains_along_the_cell_vectors_in_the_plane_percent": [0.92, 1.06], "principal_strains_in_the_plane_percent": [0.92, 1.06], "strain_along_the_growth_percent": -0.59, "mean_bonds_A": {"Al–O": 1.951, "Ga–O": 1.999, "Ga–O in tetrahedra": 1.849}, "electronic_permittivity_r2scan": 3.57, "share_of_exact_exchange": 0.28, "orbitals_of_the_edges_r2scan": {"valence": {"O 2p": 0.985, "Ga 3d": 0.01}, "conduction": {"O 2s": 0.305, "O 2p": 0.045, "Al 3s": 0.077, "Ga 4s": 0.563, "Ga 4p": 0.009}}, "gap_eV": {"r²SCAN": 3.231, "HSE06": 4.358, "dielectric-dependent hybrid": 5.39, "that hybrid with spin–orbit coupling": 5.391}, "structure_before_relaxing_A": {"symbols": ["O", "O", "O", "O", "O", "O", "O", "O", "O", "O", "O", "O", "Al", "Ga", "Al", "Ga", "Ga", "Ga", "Ga", "Ga"], "cell": [[12.254, 0.0, 0.0], [0.0, 3.039, 0.0], [-1.37286, 0.0, 5.559952]], "positions": [[1.870895, 0.0, 0.611595], [7.997895, 1.5195, 0.611595], [5.725159, 0.0, 1.428908], [11.852159, 1.5195, 1.428908], [9.534118, 0.0, 2.429699], [3.407118, 1.5195, 2.429699], [1.347022, 0.0, 3.130253], [7.474022, 1.5195, 3.130253], [5.155981, 0.0, 4.131044], [-0.971019, 1.5195, 4.131044], [9.010245, 0.0, 4.948357], [2.883245, 1.5195, 4.948357], [7.656562, 0.0, 1.745825], [1.529562, 1.5195, 1.745825], [3.224578, 0.0, 3.814127], [9.351578, 1.5195, 3.814127], [10.869704, 0.0, 1.13979], [4.742704, 1.5195, 1.13979], [0.011436, 0.0, 4.420162], [6.138436, 1.5195, 4.420162]]}, "structure_after_relaxing_A": {"symbols": ["O", "O", "O", "O", "O", "O", "O", "O", "O", "O", "O", "O", "Al", "Ga", "Al", "Ga", "Ga", "Ga", "Ga", "Ga"], "cell": [[12.254, 0.0, 0.0], [0.0, 3.039, 0.0], [-1.407166, 0.0, 5.559768]], "positions": [[1.867598, 0.0, 0.611513], [7.915842, 1.5195, 0.636175], [5.770689, 0.0, 1.440242], [11.859585, 1.5195, 1.445513], [9.446113, -0.0, 2.381361], [3.41795, 1.5195, 2.460715], [1.400721, 0.0, 3.178407], [7.428883, 1.5195, 3.099052], [5.076145, -0.0, 4.119525], [-1.012752, 1.5195, 4.114254], [8.979236, -0.0, 4.948254], [2.930992, 1.5195, 4.923593], [7.609918, -0.0, 1.73803], [1.535847, 1.5195, 1.765128], [3.236915, 0.0, 3.821738], [9.310986, 1.5195, 3.79464], [10.857076, 0.0, 1.156322], [4.765318, 1.5195, 1.150138], [-0.010243, 0.0, 4.403445], [6.081516, 1.5195, 4.40963]]}}], "superlattice": {"thicknesses_A": {"β-Al₀.₅Ga₁.₅O₃": 13.9, "β-Al₀.₇₅In₀.₅Ga₀.₇₅O₃": 14.4}, "atoms_held": [1, 4, 7, 10, 13, 16, 19, 21, 23, 25, 26, 28, 31, 34, 37, 39, 41, 44, 46, 48, 51, 53, 54, 56, 58, 60, 63, 66, 69, 72, 75, 78, 80, 82, 85, 88, 91, 93, 95, 98], "structure_before_relaxing_A": {"symbols": ["O", "O", "O", "O", "O", "O", "O", "O", "O", "O", "O", "O", "O", "O", "O", "O", "O", "O", "O", "O", "O", "O", "O", "O", "O", "O", "O", "O", "O", "O", "Al", "Al", "Al", "Ga", "Ga", "Ga", "Al", "Al", "Ga", "Ga", "Ga", "Ga", "Ga", "Ga", "Ga", "Ga", "Ga", "Ga", "Ga", "Ga", "O", "O", "O", "O", "O", "O", "O", "O", "O", "O", "O", "O", "O", "O", "O", "O", "O", "O", "O", "O", "O", "O", "O", "O", "O", "O", "O", "O", "O", "O", "In", "In", "Al", "Al", "In", "In", "In", "Al", "Al", "Al", "Al", "Al", "Ga", "Ga", "Ga", "Ga", "Ga", "Ga", "Ga", "Ga"], "cell": [[12.254, 0.0, 0.0], [0.0, 3.039, 0.0], [5.489313, 0.0, 28.3447]], "positions": [[1.867598, 0.0, 0.611513], [12.714432, 0.0, 6.171281], [11.307266, 0.0, 11.731049], [7.915842, 1.5195, 0.636175], [6.508676, 1.5195, 6.195943], [5.10151, 1.5195, 11.755711], [5.770689, 0.0, 1.440242], [4.363523, 0.0, 7.00001], [2.956357, 0.0, 12.559778], [11.859585, 1.5195, 1.445513], [10.452419, 1.5195, 7.005281], [9.045253, 1.5195, 12.565049], [9.446113, 0.0, 2.381361], [8.038947, 0.0, 7.941129], [6.631781, 0.0, 13.500897], [3.41795, 1.5195, 2.460715], [2.010784, 1.5195, 8.020483], [12.857618, 1.5195, 13.580251], [1.400721, 0.0, 3.178407], [12.247555, 0.0, 8.738175], [7.428883, 1.5195, 3.099052], [6.021717, 1.5195, 8.65882], [5.076145, 0.0, 4.119525], [3.668979, 0.0, 9.679293], [11.241248, 1.5195, 4.114254], [9.834082, 1.5195, 9.674022], [8.979236, 0.0, 4.948254], [7.57207, 0.0, 10.508022], [2.930992, 1.5195, 4.923593], [13.777826, 1.5195, 10.483361], [7.609918, 0.0, 1.73803], [6.202752, 0.0, 7.297798], [4.795586, 0.0, 12.857566], [1.535847, 1.5195, 1.765128], [12.382681, 1.5195, 7.324896], [10.975515, 1.5195, 12.884664], [3.236915, 0.0, 3.821738], [1.829749, 0.0, 9.381506], [9.310986, 1.5195, 3.79464], [7.90382, 1.5195, 9.354408], [10.857076, 0.0, 1.156322], [9.44991, 0.0, 6.71609], [8.042744, 0.0, 12.275858], [4.765318, 1.5195, 1.150138], [3.358152, 1.5195, 6.709906], [14.204986, 1.5195, 12.269674], [12.243757, 0.0, 4.403445], [10.836591, 0.0, 9.963213], [6.081516, 1.5195, 4.40963], [4.67435, 1.5195, 9.969398], [9.792855, 0.0, 17.422708], [8.494146, 0.0, 23.20082], [3.995185, 1.5195, 17.371902], [14.950476, 1.5195, 23.150014], [13.716229, 0.0, 18.242358], [12.41752, 0.0, 24.02047], [7.641219, 1.5195, 18.220988], [6.34251, 1.5195, 23.9991], [5.6029, 0.0, 19.412902], [16.558191, 0.0, 25.191014], [11.349295, 1.5195, 19.110879], [10.050586, 1.5195, 24.888991], [10.593752, 0.0, 14.113432], [9.295043, 0.0, 19.891544], [7.996334, 0.0, 25.669656], [4.838461, 1.5195, 14.473065], [15.793752, 1.5195, 20.251177], [14.495043, 1.5195, 26.029289], [14.722071, 0.0, 15.311262], [13.423362, 0.0, 21.089374], [12.124653, 0.0, 26.867486], [8.476909, 1.5195, 15.329098], [7.1782, 1.5195, 21.10721], [5.879491, 1.5195, 26.885322], [6.392576, 0.0, 16.220531], [5.093867, 0.0, 21.998643], [16.049158, 0.0, 27.776755], [12.159035, 1.5195, 16.195705], [10.860326, 1.5195, 21.973817], [9.561617, 1.5195, 27.751929], [15.811273, 0.0, 18.713449], [14.512564, 0.0, 24.491561], [9.461923, 1.5195, 18.522731], [8.163214, 1.5195, 24.300843], [12.637532, 0.0, 14.856971], [11.338823, 0.0, 20.635083], [10.040114, 0.0, 26.413195], [6.679607, 1.5195, 15.085217], [5.380898, 1.5195, 20.863329], [16.336189, 1.5195, 26.641441], [6.753546, 0.0, 17.989953], [5.454837, 0.0, 23.768065], [12.734814, 1.5195, 17.901552], [11.436105, 1.5195, 23.679664], [9.443819, 0.0, 15.606787], [8.14511, 0.0, 21.384899], [6.846401, 0.0, 27.163011], [3.439605, 1.5195, 15.668027], [14.394896, 1.5195, 21.446139], [13.096187, 1.5195, 27.224251]]}, "structure_after_relaxing_A": {"symbols": ["O", "O", "O", "O", "O", "O", "O", "O", "O", "O", "O", "O", "O", "O", "O", "O", "O", "O", "O", "O", "O", "O", "O", "O", "O", "O", "O", "O", "O", "O", "Al", "Al", "Al", "Ga", "Ga", "Ga", "Al", "Al", "Ga", "Ga", "Ga", "Ga", "Ga", "Ga", "Ga", "Ga", "Ga", "Ga", "Ga", "Ga", "O", "O", "O", "O", "O", "O", "O", "O", "O", "O", "O", "O", "O", "O", "O", "O", "O", "O", "O", "O", "O", "O", "O", "O", "O", "O", "O", "O", "O", "O", "In", "In", "Al", "Al", "In", "In", "In", "Al", "Al", "Al", "Al", "Al", "Ga", "Ga", "Ga", "Ga", "Ga", "Ga", "Ga", "Ga"], "cell": [[12.254, 0.0, 0.0], [0.0, 3.039, 0.0], [5.489313, 0.0, 28.3447]], "positions": [[1.822245, 0.0, 0.566394], [12.714432, 0.0, 6.171281], [11.263542, 0.0, 11.712398], [7.974648, 1.5195, 0.694831], [6.508676, 1.5195, 6.195943], [5.150019, 1.5195, 11.797207], [5.808856, 0.0, 1.415815], [4.363523, 0.0, 7.00001], [3.042114, 0.0, 12.645415], [11.837576, 1.5195, 1.45023], [10.452419, 1.5195, 7.005281], [8.984803, 1.5195, 12.509243], [9.46917, 0.0, 2.387585], [8.038947, 0.0, 7.941129], [6.694244, 0.0, 13.625459], [3.404422, 1.5195, 2.468066], [2.010784, 1.5195, 8.020483], [12.872038, 1.5195, 13.40988], [1.393192, 0.0, 3.163773], [12.247555, 0.0, 8.738175], [7.436749, 1.5195, 3.113318], [6.021717, 1.5195, 8.65882], [5.075848, 0.0, 4.096131], [3.668979, 0.0, 9.679293], [11.246112, 1.5195, 4.130141], [9.834082, 1.5195, 9.674022], [8.979236, 0.0, 4.948254], [7.541312, 0.0, 10.503381], [2.930992, 1.5195, 4.923593], [13.816331, 1.5195, 10.483905], [7.639347, 0.0, 1.79013], [6.202752, 0.0, 7.297798], [4.908521, 0.0, 12.941077], [1.516229, 1.5195, 1.723442], [12.382681, 1.5195, 7.324896], [10.875981, 1.5195, 12.839996], [3.216943, 0.0, 3.820272], [1.829749, 0.0, 9.381506], [9.338538, 1.5195, 3.799969], [7.90382, 1.5195, 9.354408], [10.853887, 0.0, 1.102073], [9.44991, 0.0, 6.71609], [7.992066, 0.0, 12.289981], [4.776548, 1.5195, 1.211484], [3.358152, 1.5195, 6.709906], [14.318587, 1.5195, 12.238278], [12.243757, 0.0, 4.403445], [10.825528, 0.0, 9.951198], [6.081516, 1.5195, 4.40963], [4.693524, 1.5195, 9.996277], [9.765313, 0.0, 17.415537], [8.494146, 0.0, 23.20082], [4.058014, 1.5195, 17.379592], [14.950476, 1.5195, 23.150014], [13.716229, 0.0, 18.242358], [12.412089, 0.0, 23.987183], [7.641219, 1.5195, 18.220988], [6.347037, 1.5195, 24.021245], [5.6029, 0.0, 19.412902], [16.54839, 0.0, 25.165962], [11.349295, 1.5195, 19.110879], [10.061809, 1.5195, 24.915177], [10.666623, 0.0, 14.220469], [9.295043, 0.0, 19.891544], [8.017256, 0.0, 25.681871], [4.796083, 1.5195, 14.312378], [15.793752, 1.5195, 20.251177], [14.474654, 1.5195, 26.007392], [14.775567, 0.0, 15.433131], [13.423362, 0.0, 21.089374], [12.174318, 0.0, 26.826014], [8.413001, 1.5195, 15.273638], [7.1782, 1.5195, 21.10721], [5.850615, 1.5195, 26.898955], [6.334053, 0.0, 16.204867], [5.093867, 0.0, 21.998643], [15.974175, 0.0, 27.651991], [12.157084, 1.5195, 16.222195], [10.860326, 1.5195, 21.973817], [9.66557, 1.5195, 27.834097], [15.811273, 0.0, 18.713449], [14.471215, 0.0, 24.480039], [9.461923, 1.5195, 18.522731], [8.187339, 1.5195, 24.305465], [12.733258, 0.0, 14.925022], [11.338823, 0.0, 20.635083], [10.067331, 0.0, 26.47174], [6.583382, 1.5195, 15.056779], [5.380898, 1.5195, 20.863329], [16.319445, 1.5195, 26.537894], [6.736426, 0.0, 17.983754], [5.454837, 0.0, 23.768065], [12.744179, 1.5195, 17.9125], [11.436105, 1.5195, 23.679664], [9.398759, 0.0, 15.611299], [8.14511, 0.0, 21.384899], [6.837465, 0.0, 27.125596], [3.522713, 1.5195, 15.64971], [14.394896, 1.5195, 21.446139], [13.109771, 1.5195, 27.269044]]}}, "run_times": ["r²SCAN relaxation of a strained layer in the DFT code, 2 runs (20 atoms): 18 to 53 s each on 16 vCPUs (AMD EPYC, Intel Xeon).", "r²SCAN bands and permittivity of a strained layer in the DFT code, 2 runs (20 atoms): 69 s each on 16 vCPUs (AMD EPYC).", "r²SCAN, HSE06, dielectric-dependent hybrid and spin–orbit levels of a strained layer in the DFT code, 2 runs (20 atoms): 55 to 104 s each on 16 vCPUs (AMD EPYC, Intel Xeon).", "r²SCAN relaxation of the superlattice (100 atoms): 79 s on 16 vCPUs (AMD EPYC)."]}